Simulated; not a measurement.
{"formula": "HfPd3", "space_group": "P6_3/mmc", "property": "relaxed structure and ground state", "method": {"name": "rVV10", "program": "VASP 6.6.1", "in_general": "The crystal is relaxed with density functional theory in VASP, a plane-wave PAW code, using rVV10, a nonlocal van der Waals functional, with spin. DFT starts from a learned potential's guess (PET-MAD or PET-OMat) where that lies near the starting structure, and from the starting structure too where the guess goes far. A few collinear magnetic orders are tried wherever a moment survives, and the relaxation keeps the starting symmetry unless such an order lowers it. All this is at 0 K, for perfectly ordered crystals, without zero-point energy, spin–orbit coupling or a Hubbard U. VASP gives the energies, forces and stresses, and our own optimiser moves the atoms and the cell, with the stress corrected for the finite cutoff."}, "structure": {"cell": {"a": 5.705, "c": 9.364}, "sites": [["Hf", "2a", 0, 0, 0], ["Hf", "2c", "1/3", "2/3", 0.25], ["Pd", "6g", 0.5, 0, 0], ["Pd", "6h", 0.8313, 0.6626, 0.25]], "relaxed_in": "rVV10", "starting_structure": "a measured one from the Crystallography Open Database", "before_relaxation": {"space_group": "P6_3/mmc", "cell": {"a": 5.595, "c": 9.192}, "sites": [["Hf", "2a", 0, 0, 0], ["Hf", "2c", "1/3", "2/3", 0.25], ["Pd", "6g", 0.5, 0, 0], ["Pd", "6h", 0.833, 0.666, 0.25]]}}, "values": {"volume_Å3_per_atom": 16.5, "density_g_per_cm3": 12.53, "formation_energy_eV_per_atom": -0.845, "band_gap_eV": 0.0, "magnetic_order": "none"}, "measured": ["Measured at an unlisted temperature: a = 5.595 Å and c = 9.192 Å (Transactions of the Metallurgical Society of AIME 215, 976, 1959; COD 1523506). The relaxed volume is 5.9% larger. In the measured cell, the relaxed fractional coordinates put every atom within 0.02 Å of its measured place."], "notes_on_the_results": {"notes": ["Relaxed HfPd₃: space group P6_3/mmc, 16 atoms in the primitive cell, 16.50 Å³ per atom, 12.53 g/cm³", "Neighbours: Hf1 has 12 Pd (6 at 2.85 and 6 at 2.87 Å) [cuboctahedron]. Hf2 has 12 Pd (6 at 2.85 and 6 at 2.86 Å) [anticuboctahedron]. Pd1 has 4 Hf (2 at 2.85 and 2 at 2.86 Å) and 8 Pd (4 at 2.85 and 4 at 2.86 Å) [cuboctahedron]. Pd2 has 8 Pd (2 at 2.82, 4 at 2.86 and 2 at 2.89 Å) and 4 Hf (2 at 2.85 and 2 at 2.87 Å) [anticuboctahedron].", "Formation energy: −0.845 eV per atom, from hcp Hf (space group P6_3/mmc) and fcc Pd (space group Fm-3m, ferromagnetic in rVV10, unlike the real metal).", "Magnetism: no moments. No lower state came from starting with parallel spins.", "Band gap (rVV10): none, so it is a metal. Its electrons could fill whole bands, but these overlap the next by at least 1.01 eV. The density of states at the Fermi level, averaged over about 0.1 eV, is 0.17 per eV per atom."]}, "run_times": {"this_calculation": ["VASP, rVV10 single point, 4 runs (16 atoms): from 2.0 min (144 k-points, light settings) to 3.3 min (144 k-points, spin-polarised, light settings) on 32 vCPUs, summing to 9.8 min.", "The learned potential PET-OMat, finite-difference Hessian to precondition DFT's relaxation (16 atoms): 17 s on 4 vCPUs (AMD EPYC).", "VASP, rVV10 relaxation (16 atoms, 108 k-points, 3 steps): 5.8 min on 32 vCPUs (AMD EPYC).", "VASP, rVV10 single point with band energies (16 atoms, 245 k-points, bands at 60 k-points): 11 min on 32 vCPUs (Intel Xeon).", "Together these used 14 vCPU-hours."]}}